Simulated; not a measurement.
{"material": "amorphous W₄₉Zn₂₉Al₂₂", "nominal_atomic_percent": {"Al": 22.0, "W": 49.0, "Zn": 29.0}, "how_its_cells_were_made": "The learned potential PET-MAD-S 1.6 cooled 6 melts of about 100 atoms (starting temperature 2700 to 3000 K) at 30 to 95 K/ps, with its pressure corrected to DFT's, to 45% of their starting temperature, and then to 300 K in a few ps. VASP, in r²SCAN at one k-point, without spin, then relaxed each glass's atoms and volume at 0 K. So fast a quench leaves more disorder than a real glass has, and the composition may really crystallise or unmix.", "cells": 6, "density": {"method": "The volume that VASP's r²SCAN gave after the learned potential's quench.", "known_error": "Against 31 measured amorphous metals it was 3% high on average, and its root-mean-square error in a change was 9%.", "g_per_cm3": 12.4}, "resistivity": {"method": "Calculated by the Kubo–Greenwood formula, in r²SCAN without spin, by our plane-wave PAW DFT code, at 500 eV on a shifted 3×3×3 mesh. The formula's delta function is broadened to a half-width of 0.1 eV at 1/e of its height. The cells' conductivities are averaged over the axes and then over the cells. The structure is VASP's relaxed one, with no thermal motion, so the temperature enters only by the Fermi function. Spin–orbit coupling, localisation beyond the cell, and a real sample's impurities, voids and surfaces are left out.", "known_error": "It narrowly missed our bar on 93 measured amorphous metals with under 40% of Mn, Fe and Co. It was about 10% low on average, and the root-mean-square error of the logarithm was 26% (32% among films), against 53% for one constant. By a split made afterwards, the 71 that are based on transition metals give 21% against 28%, with 83% of clearly different pairs in the right order, where our bar is 85%. All ten that measure over 300 µΩ cm came out at 0.4 to 0.7 of that. Only one of the 93 held nitrogen, and none was a boride or phosphide of an early transition metal.", "numerical_tests": "In tests on other cells, a 4×4×4 mesh moved seven resistivities by −2 to +7%. In PBEsol, 200 atoms moved three glasses' by about 1%, and raised a better conductor's by 19%. Our own sum on VASP's matrix elements agreed within 3% in three cells, in r²SCAN and PBEsol.", "cautions": ["Some of these results are doubtful; see the notes after them."], "at_300_k_microohm_cm": 199.0, "its_standard_error_over_the_cells": 3.0, "by_cell_microohm_cm": {"1": 210.0, "2": 200.0, "3": 204.0, "4": 197.0, "5": 189.0, "6": 194.0}, "at_other_broadenings_microohm_cm": {"0.05 eV": 212.0, "0.2 eV": 190.0, "0.4 eV": 182.0}, "notes_on_the_results": {"cautions": ["In cells 1, 2, 3, 5 and 6, Bragg reflections are stronger than in most of our glasses, and such partial order can lower the resistivity.", "In cells 1, 3 and 6, the program found no broadening at which the conductivity is level at 300 K.", "Among the checked alloys that were calculated at 100 to 200 µΩ cm, one constant did as well as this method (22%), so a small difference from another such alloy may not be real."]}}, "thermal_conductivity": {"method": "The electrons' part is from the same Kubo–Greenwood sums, in r²SCAN without spin, by our plane-wave PAW DFT code. The vibrations' part is by the harmonic theory of Allen and Feldman, in r²SCAN without spin, by our plane-wave PAW DFT code. That relaxed the atoms of cells 1 and 2 again, and found the force constants by perturbation theory, at 500 eV and Γ with the levels smeared by 0.2 eV. They were interpolated to 4×4×4 wavevectors, and the theory's delta function was given a standard deviation of 0.52 meV. The structure is frozen at every temperature. Anharmonicity and the long free paths of sound waves are left out.", "known_error": "It failed our check on 17 totals from laboratories, with a root-mean-square error of the logarithm of 44%, against 42% for a guess from one resistivity for all. Without one paper's three Fe–Sn films, whose values are indirect, those are 27 and 39%. By a split made afterwards, the seven non-magnetic ones, all bulk glasses of Zr or Pd, give 9 and 15%, but are too few to judge by. The electrons' part has the resistivity's error. In five non-magnetic glasses the vibrations' part was 0.4 to 0.8 of what the measured total leaves after the Wiedemann–Franz law. Only room temperature was compared.", "total_at_300_k_w_per_m_k": 4.16, "electrons_part_at_300_k_w_per_m_k": 3.67, "their_lorenz_number_v2_per_k2": 2.43e-08, "vibrations_part_at_300_k_w_per_m_k": 0.48, "total_by_temperature_w_per_m_k": {"100 K": 1.63, "150 K": 2.29, "200 K": 2.93, "250 K": 3.54, "300 K": 4.16, "400 K": 5.4, "500 K": 6.67, "600 K": 7.98}}, "thermopower": {"method": "The same Kubo–Greenwood sums, in r²SCAN without spin, by our plane-wave PAW DFT code.", "known_error": "It isn't converged in the mesh or the broadening, and halving or doubling that flipped its sign in about a third of 270 alloys. In three papers' nine glasses, eight of them based on Ca or Ga, its sign was right, and its root-mean-square error was 4 µV/K, against 6 for guessing zero. It didn't follow their changes with composition.", "at_300_k_microvolt_per_k": -1.8, "its_standard_error_over_the_cells": 2.0, "at_other_broadenings_microvolt_per_k": {"0.05 eV": -1.3, "0.2 eV": 0.2}}, "density_of_states": {"method": "Our sums over the same levels, in r²SCAN without spin, by our plane-wave PAW DFT code, each broadened by exp(−x²/s²) with s = 0.15 eV, and counting both spins.", "known_error": "It wasn't checked against measurements. A measured Sommerfeld coefficient is larger than the bare one, by the electrons' coupling to vibrations and spins.", "at_the_fermi_level_per_ev_and_atom": 0.44, "bare_sommerfeld_coefficient_mj_per_k2_and_mole_of_atoms": 1.0, "by_depth_below_the_fermi_level_per_ev_and_atom": {"0.5 eV": 0.51, "1 eV": 0.62, "1.5 eV": 0.74, "2 eV": 0.82, "2.5 eV": 0.82, "3 eV": 0.76, "3.5 eV": 0.64, "4 eV": 0.53, "4.5 eV": 0.49, "5 eV": 0.44, "5.5 eV": 0.36, "6 eV": 0.3, "6.5 eV": 0.26, "7 eV": 0.34, "7.5 eV": 2.51, "8 eV": 2.56}}, "thermodynamics": {"method": "Our harmonic sums over the modes of cells 1 and 2, in r²SCAN without spin, by our plane-wave PAW DFT code, at constant volume and with no part for electrons or spins.", "known_error": "They weren't checked against measurements. They leave out anharmonicity, expansion, the glass transition and the configurational entropy.", "heat_capacity_j_per_g_k": {"100 K": 0.134, "150 K": 0.169, "200 K": 0.186, "250 K": 0.196, "300 K": 0.202, "400 K": 0.208, "500 K": 0.211, "600 K": 0.213}, "vibrational_entropy_at_300_k_j_per_k_and_mole_of_atoms": 33.8, "zero_point_energy_mev_per_atom": 32.8}, "notes_on_the_results": {"remarks": ["2 of the 6 melts showed Bragg peaks at first, and ended amorphous only when cooled again, faster."]}, "run_times": ["r²SCAN ground state and Kubo–Greenwood sums in our DFT code, 6 runs (100 atoms): 145 to 195 s each on 16 vCPUs (AMD EPYC).", "r²SCAN relaxation, perturbation theory and Allen–Feldman sums in our DFT code, 2 runs (100 atoms): 586 to 682 s each on 16 vCPUs (AMD EPYC)."]}